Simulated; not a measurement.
{"formula": "TlFe2SnO6", "space_group": "P1", "property": "plasma frequency and Fermi velocity", "method": {"name": "r²SCAN+U (U = 2.5 eV on Fe)", "program": "The DFT code and BoltzTraP2 26.3.1", "known_error": "In our tests on 28 metals, its plasma frequencies missed the measured ones by 13% in the median and were mostly too high, most of all in the magnets Fe and FeSn, at 1.7 and 2.6 times the measured."}, "notes": ["BoltzTraP2 interpolated the bands from 2313 irreducible k-points. The sums over the Fermi surface are at 300 K, without spin–orbit coupling. The plasma frequency is Drude's, unscreened. All electrons are taken to have one mean free path λ, which isn't calculated. Correlations that make electrons heavier are left out.", "These figures depend on the U, and this method can leave a real Mott insulator metallic.", "These are the figures of the magnetic order that is given, and can change much with that order.", "The remaining notes are on the crystal's structure and ground state.", "r²SCAN+U can choose the wrong magnetic order, or give one to a crystal that really has none."], "caution": "Some of these results are doubtful; see the notes after them.", "structure": {"cell": {"a": 5.339, "b": 5.394, "c": 5.621, "alpha": 91.35, "beta": 117.68, "gamma": 119.36}, "sites": [["Tl", "1a", 0, 0, 0], ["Fe", "1a", 0.4345, 0.2114, 0.6592], ["Fe", "1a", 0.4516, 0.7234, 0.1798], ["Sn", "1a", 0.0278, 0.5127, 0.5457], ["O", "1a", 0.2524, 0.4473, 0.3618], ["O", "1a", 0.2696, 0.3493, 0.8558], ["O", "1a", 0.5046, 0.9109, 0.8633], ["O", "1a", 0.558, 0.1096, 0.3736], ["O", "1a", 0.9123, 0.7988, 0.3689], ["O", "1a", 0.9473, 0.589, 0.8663]], "relaxed_in": "r²SCAN+U (U = 2.5 eV on Fe)", "starting_structure": "a calculated one from the Alexandria database"}, "values": {"plasma_frequency_eV": 0.49, "rms_fermi_velocity_1e5_m_per_s": 1.67, "resistivity_times_mean_free_path_1e-16_ohm_m2": 600, "lowest_plasma_frequency_eV": 0.46, "highest_plasma_frequency_eV": 0.52, "resistivity_times_mean_free_path_along_best_axis_1e-16_ohm_m2": 477, "resistivity_times_mean_free_path_along_worst_axis_1e-16_ohm_m2": 779, "spin_polarisation_of_current_percent": -32}, "ground_state": {"method": "r²SCAN+U", "program": "dft", "energy_above_hull_meV_per_atom": 125, "magnetic_order": "ferrimagnetic"}, "notes_on_the_results": {"notes": ["The plasma frequency is 0.52 eV at 9° from b, 0.51 at 21° from a and 0.46 at 4° from the normal to the ab plane, with a root mean square of 0.49.", "The resistivity times λ is 477 × 10⁻¹⁶ Ω m² at 20° from b, 617 at 10° from a and 779 at 3° from the normal to the ab plane, with a harmonic mean of 600.", "The mean plasma frequency is 0.29 eV for the majority spin and 0.40 eV for the minority spin, which add in squares. In these sums the two spins have 0.04 and 0.00 states per eV and atom. With one relaxation time, the current's spin polarisation is 32%, in favour of the minority spin.", "In this method it has few carriers, whose number rests on a slight overlap of the bands, so these figures are only rough.", "The remaining notes are on the crystal's structure and ground state.", "The crystal comes out as a metal with its U, which suits insulators: a U favours moments, and an order of charges or orbitals that would open a gap can be missed."]}, "run_times": {"this_property": ["r²SCAN+U single point with band energies, 6 runs (10 atoms, 9×9×9 k-mesh, spin-polarised): from 65 s (bands at 1,157 k-points) to 2.3 min (bands at 320 k-points) on 16 vCPUs, summing to 11 min.", "BoltzTraP2, band interpolation and Boltzmann transport, 3 runs (10 atoms, 3 bands): from 4 s (325 irreducible k-points) to 30 s (2,313 irreducible k-points) on 4 vCPUs (AMD EPYC), summing to 41 s.", "Together these used 2.9 vCPU-hours."]}}